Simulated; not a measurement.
{"film": "amorphous Ga–Zn oxide (Ga:Zn = 2:1)", "defect": "one added H", "method": "Plane-wave PAW DFT in VASP 6.6.1, with the potentials In_d, Ga_d_GW, Zn, O and H, at 450 eV, in a periodic amorphous cell of about 72 metal atoms, made self-consistent at the one k-point (¼, ¼, ¼). Each run begins with a rough one in PBEsol, which in a charged cell gives a BRMIX warning, as it starts from neutral atoms. Every run is a single point at a structure that r²SCAN relaxed in our DFT code, in a cell that a learned potential had quenched. A defect's structure is a minimum from a search about one site. It needn't be the lowest there, nor its charge the stable one. The cell has one defect for about 100 O, and a uniform background cancels any charge. Its O are matched to the perfect film's by the least movement, which also names any vacant site, and a distance from the defect is from the nearest of that site and its H. r²SCAN and LAK are meta-GGAs, and HSE06 is a screened hybrid. A shift is a core electron's binding energy, as XPS sees it, less its element's mean in the perfect cell. An initial-state shift has no hole, and is that of the depth of r²SCAN's 1s level, for the metals too. A shift with the hole comes from the cost in total energy of taking an electron from one atom's O 1s, In 3d, Ga 2p or Zn 2p shell and out of the cell, while the valence electrons relax, without spin, and the atoms and the other core electrons are held. That cost less the 1s level's depth is set against its mean over eight O, or two atoms of that metal, drawn at random from the perfect cell, and the difference is added to the initial-state shift. A defect's cell is aligned with the perfect one on the levels of the half of the atoms that lie furthest from the defect. The atoms described are any hydroxyl's O, the nearest metal to any H on metal and, where electrons are trapped, the nearby metal or pair of metals whose spheres gain most s electrons in r²SCAN. Beside an H, those must also match the metals that hold the electrons in our DFT code. If that leaves no O or no metal, the most changed one is added, which is that within 4 Å whose 1s level the defect moves most, up or down. In, Ga and Zn count as bonded to O within 2.65, 2.35 and 2.5 Å, and to H within 2.45, 2.2 and 2.25, and H to O within 1.3.", "film's_making": "The film is modelled by 8 cubic, periodic and stoichiometric cells of 168 atoms, with no surface and no hydrogen of their own. A learned potential cooled each from a melt, at 10 K/ps from 1,900 to 700 K, at no pressure. r²SCAN relaxed the cells to zero pressure, though a cube keeps a shear stress of about 1 GPa, and aged them: it put a vacancy (neutral, and +2) or a proton at each O, or a hydride beside each metal atom, relaxed, undid that and relaxed again, and kept any form that was over 0.04 eV lower with no O–O or metal–metal bond. A wider search can still find lower ones. A sputtered or ALD film isn't made so, and its structure may differ.", "known_errors": "An initial-state shift can have the wrong sign beside a defect: in our first 450 or so defects, r²SCAN's hole added 0.4 to 1.0 eV at a hydroxyl, and took 0.3 to 1.0 eV from a metal with trapped electrons, 0.2 ± 0.1 from a hydride's metal and 0.1 ± 0.2 from an O beside a vacancy. Beside a charged defect that was alone, with no free carriers, the shifts would be roughly 0.2 eV higher for each positive charge and lower for each negative one, which can be 100% of them, and that isn't added. The few drawn atoms leave the zero of the shifts with a hole unsure by about 0.04 eV, or 8% of a shift of 0.5 eV. In five defects' cells, a cutoff of 600 eV or four k-points moved r²SCAN's shifts by at most 0.01 eV, or 2% of their mean size. Between gases, such shifts were within about 5% of those of PySCF with all electrons, though each metal had only two or three gases. No larger cell was tried, and no second code has repeated a film.", "lab_check": "Against hydroxyls' measured O 1s shifts in eight crystalline hydroxides and oxyhydroxides, r²SCAN's were 14% (0.16 eV) off on average, mostly too small, which passes our bar of 25%. LAK's and HSE06's were 12% off. In amorphous InGaZnO₄, ZnGa₂O₄ and ZnAl₂O₄, seven separations of O 1s from a metal's line, less the same in that metal's own oxide, were 92% (0.23 eV) off in r²SCAN, which misses that bar, though the sources themselves scatter by 0.1 to 0.3 eV. The shifts of metal–metal bonds in GaSe and InSe had the right sign and were 33% too small, but are too few for a test. No shift at a vacancy or a hydride was checked.", "series": "XPS shifts: added H atoms in amorphous Ga–Zn oxide (Ga:Zn = 2:1)", "cell": {"name": "cell 4, site 103", "atoms_with_no_defect": "Ga48 Zn24 O96", "side_Å": 12.8, "film's_density_g/cm³": 5.08}, "charge": "+1", "hydrogen_is": "a hydroxyl", "atoms_within_4_Å_of_the_defect_or_described_below,_by_their_numbers_in_this_cell,_xyz_in_Å": "H 168: 0.00 0.00 0.00; O 135: -0.44 0.12 0.87; O 157: 0.26 0.60 -1.68; Ga 35: 0.25 1.62 1.75; Zn 53: -1.72 0.74 -1.65; Ga 11: -1.53 -1.36 1.59; O 103: -1.18 -2.37 0.07; O 97: 0.78 2.67 0.18; Ga 38: 0.86 2.38 -1.65; O 154: 2.35 -0.19 1.99; Ga 28: 0.94 -0.55 -2.94; O 153: -0.17 -1.86 2.76; O 101: -1.92 2.55 -1.00; Ga 17: 1.70 -1.90 2.35; O 92: -2.93 -0.78 -1.76; O 108: -1.45 2.51 1.98; O 164: 1.89 -2.92 0.85; O 102: 3.48 -0.78 -0.62; Ga 40: -2.21 -2.50 -1.45; O 94: -2.69 -0.20 2.56; Zn 49: 0.24 -3.72 0.28; O 119: 1.60 -2.24 -2.55; O 155: -0.29 0.94 3.65; Zn 70: 2.79 -2.61 -0.88; O 151: 1.73 2.40 2.61", "atoms": [{"line": "O 1s of atom 135", "is": "a hydroxyl's O", "neighbours_(and_how_many_O_each_metal_has)": "Ga at 1.87 Å (5 O), Ga at 1.98 Å (5 O); H at 0.980 Å", "from_the_defect_Å": 0.98, "in_the_perfect_film": "Ga at 1.83 Å (5 O), Ga at 1.85 Å (4 O), Zn at 1.99 Å (4 O)", "moved_from_there_Å": 0.24, "initial-state_shift_in_r²SCAN_eV": 0.67, "of_which_the_change_from_the_perfect_film_eV": 1.14, "shift_with_the_hole_eV": {"r²SCAN": 1.37, "LAK": 1.48, "HSE06": 1.4}}, {"line": "Zn 2p of atom 53", "is": "the most changed metal within 4 Å", "neighbours": "O at 1.93, 1.94, 1.99 and 2.05 Å; nearest metal Zn at 2.68 Å", "from_the_defect_Å": 2.5, "in_the_perfect_film": "O at 1.94, 1.96, 1.99 and 2.01 Å; nearest metal Zn at 3.01 Å", "moved_from_there_Å": 0.7, "initial-state_shift_in_r²SCAN_eV": 0.08, "of_which_the_change_from_the_perfect_film_eV": 0.46, "shift_with_the_hole_eV": {"r²SCAN": 0.13, "LAK": 0.13, "HSE06": 0.14}}], "other_atoms_within_4_Å": {"columns": "the atom (and its neighbours), its distance from the defect in Å, its initial-state shift in r²SCAN, and the change in that from the perfect film, in eV", "rows": ["O 157 (Ga2Zn) 1.80 0.38 0.62", "Ga 35 (5 O) 2.40 0.45 0.13", "Ga 11 (5 O, was 4 O) 2.59 0.65 0.39", "O 103 (Ga2Zn) 2.65 0.22 0.20", "O 97 (Ga3) 2.78 0.13 0.06", "Ga 38 (4 O) 3.03 0.16 0.26", "O 154 (Ga3) 3.09 0.41 -0.01", "Ga 28 (4 O) 3.13 -0.13 0.22", "O 153 (Ga3) 3.33 0.35 0.05", "O 101 (GaZn2) 3.35 -0.52 0.22", "Ga 17 (4 O) 3.47 0.01 0.07", "O 92 (GaZn3) 3.51 0.56 0.15", "O 108 (Ga3Zn) 3.51 0.44 0.11", "O 164 (GaZn2) 3.58 -0.33 -0.10", "O 102 (Ga2Zn) 3.62 -0.29 -0.12", "Ga 40 (4 O) 3.64 -0.05 0.10", "O 94 (Ga3) 3.72 0.50 0.16", "Zn 49 (4 O) 3.74 0.06 -0.02", "O 119 (Ga2Zn) 3.75 0.04 -0.18", "O 155 (Ga3) 3.78 -0.15 0.19", "Zn 70 (4 O, was 3 O) 3.92 0.12 -0.22", "O 151 (Ga2Zn) 3.94 -0.02 -0.02"]}, "initial-state_shifts_in_r²SCAN_of_the_cell's_95_O_other_than_a_hydroxyl's": {"mean_change_from_the_perfect_film_of_the_14_within_4_Å_eV": 0.1, "greatest_eV": {"here": 1.02, "at_the_same_sites_in_the_perfect_film": 1.01}, "number_over_+0.8_eV": {"here": 1, "at_the_same_sites_in_the_perfect_film": 1}}, "rough_addition_to_the_shifts_beside_the_defect_if_it_were_alone,_with_no_background_or_free_carriers,_as_a_point_charge_in_the_film's_calculated_static_permittivity_eV": 0.25, "mean_seconds_for_one_hole_on_16_vCPUs,_with_the_last_two_starting_from_r²SCAN's_orbitals": {"the start in PBEsol": 304, "r²SCAN": 310, "LAK": 342, "HSE06": 3079}, "run_times": ["r²SCAN ground state, with core levels and field gradients, in VASP, 2 runs (168 to 169 atoms): 440 to 762 s each on 16 vCPUs (AMD EPYC, Intel Xeon).", "single points with a core hole in r²SCAN, then LAK, then HSE06, in VASP, 2 runs (169 atoms): 3,919 to 4,155 s each on 16 vCPUs (AMD EPYC, Intel Xeon).", "LAK ground state, with core levels and field gradients, in VASP (169 atoms): 583 s on 16 vCPUs (AMD EPYC).", "HSE06 ground state, with core levels and field gradients, in VASP (169 atoms): 2,205 s on 16 vCPUs (Intel Xeon)."]}